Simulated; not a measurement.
{"material": "VCoSi on 4H-SiC(000-1)", "family": "contacts to silicon carbide", "design": {"semiconductor": "4H-SiC", "face": "(000-1)", "contact": "VCoSi"}, "name": "VCoSi on 4H-SiC(000-1)", "semiconductor": "4H-SiC", "semiconductor_face": "(000-1)", "contact": "VCoSi", "contact_structure": "relaxed from COD 8102916", "contact_space_group": "Pnma", "spin": "none, so any magnetic order is left out", "terminating_element": null, "segregated_element": null, "method": "Periodic cells of alternating semiconductor and contact, each with two interfaces and its own orientation of the contact, which takes the strain. The learned potential PET-MAD chose each cell's endings and arrangement. Our DFT code then relaxed all but the semiconductor's middle in r²SCAN (PAW, 480 eV). A barrier joins r²SCAN's Fermi level to the bulk's HSE06 band edges through the electrostatic potential in that middle, with spin–orbit coupling in the valence edge. It is the named face's, and the interface energy is the mean of that face's and the opposite one's. The interface energy is against the bulk semiconductor and the strained contact, whose strain energy is the learned potential's, at the chemical potentials given, which are in the middle of any range that is left free, and against the pure element for any added atoms. That with no reservoir has each cell at the potentials that favour it least, of those that the two crystals allow. A relaxation has settled once its forces are under 0.12 eV/Å and the next step promises under 0.03 eV, or once they are under 0.35 eV/Å and two steps have gained under 0.03 eV.", "check_against_measurements": {"summary": "This method failed its comparison with measurements on such contacts. Against 8 published barriers of cleanly laid or reacted contacts on bare 6H-SiC, it was 0.39 eV off (root mean square), and 0.18 eV too high on average. Seven more, on oxygen-covered 3C-SiC, were 0.71 eV too low. Over all 15, the difference between two contacts was 0.51 eV off, which is worse than the 0.41 eV of predicting none, and had the right sign in only 12 of 23 pairs that differ by 0.2 eV or more. Most compounds, and interface energies, are unchecked. The calculated gaps are 0.11 to 0.14 eV under the measured ones in Hara's thesis (Kyoto University). So these values are this method's, and aren't known to be a real contact's.", "properties": {}}, "notes": ["with one cell, the barrier is that of the arrangement found, and another search could give a different one", "on this polar face the barrier is rough, as the potential's slope in the semiconductor's middle is followed in a straight line to the face", "every interface is clean and at 0 K; the search lets the outer 3 to 4 Å of each crystal mix, which for a reactive metal can take up most or all of the contact, as that may be only 11 Å thick", "the search is short and can miss the lowest arrangement, and the barriers have no image lowering or band bending", "the k-mesh is shifted to leave out the zone's centre, so states at a band's very edge aren't sampled; a negative barrier means that the Fermi level lies in the band, and its size is rough", "VASP supplied the band edges' small steps from the k-mesh to the true extrema, and the spin–orbit shift", "the search could add or remove outer atoms, so the element that meets the contact needn't be the one that usually ends this face"], "electron_barrier_eV": 1.54, "hole_barrier_eV": 1.59, "hse06_band_gap_eV": 3.14, "interface_energy_J_per_m2": 2.63, "interface_energy_with_no_reservoir_J_per_m2": 3.04, "values_are": "means over the cells", "cells_without_a_result": 0, "barrier_standard_error_eV": 0.27, "barrier_standard_error_is": "from the 0.27 eV by which such a contact's cells usually scatter", "chemical_potentials_against_the_elements_eV": {"Si": -0.36, "C": -0.36, "V": -0.65, "Co": -0.65}, "cells": [{"contact_face": "(001)", "contact_strains_percent": [3.8, 1.0], "area_angstrom2": 65.5, "formula": "C64Co33Si101V30", "electron_barrier_eV": 1.54, "hole_barrier_eV": 1.59, "interface_energy_J_per_m2": 2.63, "rough_electron_barrier_at_the_opposite_face_eV": 1.25, "k_mesh": [4, 4, 1], "largest_force_eV_per_angstrom": 0.084, "relaxation_settled": true, "thickest_mixed_layer_angstrom": 0.0, "contact_atoms": 93, "contact_atoms_over_3.6_angstrom_from_the_semiconductors": 69, "structure_from_the_learned_potential": {"lattice_angstrom": [[6.152, 0.0, 0.0], [0.0, 10.655, 0.0], [-0.286, 3.269, 39.1]], "species": ["Co", "Co", "Co", "Si", "Si", "Si", "V", "V", "V", "V", "V", "Si", "V", "Si", "Si", "Co", "Co", "Co", "Co", "Si", "Si", "Si", "Si", "Si", "Si", "Si", "Si", "C", "C", "C", "C", "C", "C", "C", "C", "Si", "Si", "Si", "Si", "Si", "Si", "Si", "Si", "C", "C", "C", "C", "C", "C", "C", "C", "Si", "Si", "Si", "Si", "Si", "Si", "Si", "Si", "C", "C", "C", "C", "C", "C", "C", "C", "Si", "Si", "Si", "Si", "Si", "Si", "Si", "Si", "C", "C", "C", "C", "C", "C", "C", "C", "Si", "Si", "Si", "Si", "Si", "Si", "Si", "Si", "C", "C", "C", "C", "C", "C", "C", "C", "Si", "Si", "Si", "Si", "Si", "Si", "Si", "Si", "C", "C", "C", "C", "C", "C", "C", "C", "Si", "Si", "Si", "Si", "Si", "Si", "Si", "Si", "C", "C", "C", "C", "C", "C", "C", "C", "Si", "Si", "Si", "Si", "Si", "Si", "Si", "Si", "C", "C", "C", "C", "C", "C", "C", "C", "Si", "Si", "Si", "Si", "Si", "Si", "Si", "Co", "Co", "Co", "Co", "Co", "Si", "Si", "V", "Si", "V", "V", "V", "V", "V", "Si", "Si", "Si", "Co", "Co", "Co", "Co", "Co", "Co", "Si", "Si", "Si", "V", "V", "V", "V", "V", "V", "Si", "Si", "Si", "Co", "Co", "Co", "Co", "Co", "Co", "Si", "Si", "Si", "V", "V", "V", "V", "V", "V", "Si", "Si", "Si", "Co", "Co", "Co", "Co", "Co", "Co", "Si", "Si", "Si", "V", "V", "V", "V", "V", "V", "Si", "Si", "Si", "Co", "Co", "Co"], "cartesian_positions_angstrom": [[3.558, 6.308, -14.705], [3.558, 9.892, -14.661], [3.54, 2.74, -14.618], [5.788, 6.294, -14.226], [5.802, 2.766, -14.126], [5.818, 9.863, -14.15], [1.49, 0.981, -14.065], [1.471, 8.026, -13.992], [1.471, 4.606, -13.964], [4.476, 8.097, -13.058], [4.457, 4.502, -12.906], [2.605, 9.782, -12.655], [4.546, 0.989, -12.629], [2.528, 2.807, -12.626], [2.802, 6.322, -12.617], [0.608, 6.627, -12.178], [0.204, 3.228, -11.946], [0.323, 9.224, -11.99], [1.609, 0.916, -11.732], [4.614, 7.957, -10.51], [4.592, 2.694, -10.486], [6.072, 5.284, -10.444], [1.531, 8.013, -10.427], [3.135, 5.325, -10.41], [0.0, 0.055, -10.336], [3.08, 10.606, -10.319], [1.599, 2.67, -10.227], [1.513, 6.192, -9.886], [4.593, 0.914, -9.824], [6.13, 8.898, -9.797], [-0.002, 3.528, -9.771], [3.085, 8.836, -9.754], [3.117, 3.576, -9.718], [4.613, 6.218, -9.723], [1.556, 0.888, -9.653], [1.52, 6.218, -7.92], [0.001, 8.889, -7.899], [3.075, 8.861, -7.872], [-0.002, 3.547, -7.87], [4.608, 0.902, -7.878], [4.612, 6.221, -7.866], [3.096, 3.567, -7.837], [1.547, 0.881, -7.806], [1.535, 4.446, -7.273], [4.611, 9.775, -7.274], [-0.0, 7.116, -7.274], [3.06, 7.091, -7.263], [6.146, 1.776, -7.248], [4.63, 4.445, -7.24], [1.538, 9.755, -7.244], [3.085, 1.785, -7.234], [3.069, 7.099, -5.359], [4.614, 9.769, -5.36], [3.081, 1.78, -5.338], [4.621, 4.444, -5.346], [0.002, 7.108, -5.364], [1.537, 9.76, -5.348], [-0.003, 1.778, -5.344], [1.536, 4.447, -5.357], [4.614, 6.22, -4.729], [-0.002, 8.88, -4.726], [4.615, 0.887, -4.72], [0.004, 3.553, -4.722], [1.534, 6.217, -4.725], [3.077, 8.877, -4.728], [1.538, 0.888, -4.725], [3.076, 3.558, -4.726], [4.614, 6.215, -2.832], [0.0, 8.879, -2.832], [4.614, 0.888, -2.832], [0.0, 3.552, -2.832], [1.538, 6.215, -2.832], [3.076, 8.879, -2.832], [1.538, 0.888, -2.832], [3.076, 3.552, -2.832], [6.152, 5.327, -2.209], [1.538, 7.991, -2.209], [0.0, 0.0, -2.209], [1.538, 2.664, -2.209], [3.076, 5.327, -2.209], [4.614, 7.991, -2.209], [3.076, 10.655, -2.209], [4.614, 2.664, -2.209], [6.152, 5.327, -0.315], [1.538, 7.991, -0.315], [0.0, 0.0, -0.315], [1.538, 2.664, -0.315], [3.076, 5.327, -0.315], [4.614, 7.991, -0.315], [3.076, 10.655, -0.315], [4.614, 2.664, -0.315], [4.614, 6.215, 0.315], [0.0, 8.879, 0.315], [4.614, 0.888, 0.315], [0.0, 3.552, 0.315], [1.538, 6.215, 0.315], [3.076, 8.879, 0.315], [1.538, 0.888, 0.315], [3.076, 3.552, 0.315], [4.614, 6.215, 2.203], [0.0, 8.879, 2.203], [4.614, 0.888, 2.203], [0.0, 3.552, 2.203], [1.538, 6.215, 2.203], [3.076, 8.879, 2.203], [1.538, 0.888, 2.203], [3.076, 3.552, 2.203], [3.076, 7.103, 2.826], [4.614, 9.767, 2.826], [3.076, 1.776, 2.826], [4.614, 4.44, 2.826], [0.0, 7.103, 2.826], [1.538, 9.767, 2.826], [0.0, 1.776, 2.826], [1.538, 4.44, 2.826], [3.08, 7.113, 4.734], [4.627, 9.754, 4.736], [3.07, 1.758, 4.71], [4.604, 4.446, 4.706], [-0.007, 7.122, 4.741], [1.542, 9.758, 4.754], [0.003, 1.757, 4.706], [1.532, 4.452, 4.687], [4.61, 6.217, 5.39], [0.008, 8.881, 5.438], [4.614, 0.87, 5.321], [0.004, 3.554, 5.286], [1.532, 6.229, 5.347], [3.094, 8.875, 5.412], [1.537, 0.878, 5.37], [3.052, 3.552, 5.293], [0.001, 3.529, 7.131], [3.028, 3.53, 7.146], [1.533, 6.231, 7.219], [4.632, 0.855, 7.199], [4.61, 6.202, 7.293], [1.503, 0.859, 7.282], [3.121, 8.9, 7.33], [0.021, 8.93, 7.397], [4.583, 2.669, 7.629], [3.03, 5.283, 7.805], [0.021, 5.3, 7.821], [1.514, 2.656, 7.822], [3.086, 0.039, 7.908], [1.587, 7.985, 7.946], [6.122, 0.054, 7.988], [4.662, 7.964, 8.008], [4.645, 2.568, 9.427], [0.117, 4.812, 9.602], [2.817, 5.075, 9.637], [1.309, 2.425, 9.715], [1.875, 7.942, 9.807], [3.323, 0.276, 9.819], [4.62, 7.895, 9.937], [5.861, 0.767, 10.001], [4.53, 4.304, 10.774], [3.103, 2.252, 11.02], [3.227, 6.58, 11.116], [3.195, 9.17, 11.135], [5.494, 9.63, 11.399], [5.457, 6.136, 11.584], [1.355, 4.326, 11.606], [5.462, 2.409, 11.673], [1.314, 0.65, 11.794], [1.006, 7.844, 12.021], [4.256, 0.604, 12.899], [4.266, 7.893, 13.033], [4.247, 4.28, 13.072], [2.433, 6.074, 13.213], [2.459, 2.48, 13.195], [2.427, 9.565, 13.255], [0.218, 2.481, 13.643], [0.173, 6.031, 13.663], [0.168, 9.587, 13.604], [1.911, 0.71, 14.45], [1.923, 4.267, 14.426], [1.896, 7.811, 14.517], [5.803, 0.707, 14.874], [5.835, 4.251, 14.935], [5.827, 7.82, 14.931], [4.008, 2.465, 15.192], [4.005, 6.065, 15.216], [4.01, 9.582, 15.21], [0.936, 2.468, 16.24], [0.94, 6.032, 16.25], [0.935, 9.606, 16.232], [2.733, 0.709, 16.554], [2.734, 4.254, 16.53], [2.729, 7.816, 16.598], [4.992, 0.711, 16.979], [4.986, 4.255, 16.998], [4.991, 7.812, 17.007], [3.28, 2.485, 17.782], [3.28, 6.021, 17.792], [3.281, 9.596, 17.8], [5.541, 2.483, 18.221], [5.54, 6.029, 18.225], [5.542, 9.594, 18.217], [1.182, 0.711, 18.543], [1.187, 4.258, 18.53], [1.17, 7.809, 18.562], [4.255, 0.713, 19.554], [4.269, 4.257, 19.581], [4.258, 7.806, 19.564], [2.467, 2.487, 19.878], [2.465, 6.031, 19.882], [2.469, 9.584, 19.891], [0.206, 2.494, 20.314], [0.202, 6.024, 20.322], [0.207, 9.579, 20.309], [1.922, 0.709, 21.103], [1.91, 4.258, 21.1], [1.915, 7.805, 21.111], [5.815, 0.709, 21.524], [5.812, 4.26, 21.589], [5.808, 7.806, 21.547], [4.022, 2.486, 21.853], [4.014, 6.038, 21.86], [4.019, 9.581, 21.866], [0.92, 2.469, 22.92], [0.906, 6.052, 22.938], [0.929, 9.584, 22.898], [2.749, 0.722, 23.181], [2.76, 4.266, 23.149], [2.73, 7.783, 23.198], [4.996, 0.713, 23.621], [4.995, 4.261, 23.723], [4.972, 7.774, 23.661]]}, "structure_relaxed_in_r2scan": {"lattice_angstrom": [[6.152, 0.0, 0.0], [0.0, 10.655, 0.0], [-0.146, 3.462, 39.204]], "species": ["Co", "Co", "Co", "Si", "Si", "Si", "V", "V", "V", "V", "V", "Si", "V", "Si", "Si", "Co", "Co", "Co", "Co", "Si", "Si", "Si", "Si", "Si", "Si", "Si", "Si", "C", "C", "C", "C", "C", "C", "C", "C", "Si", "Si", "Si", "Si", "Si", "Si", "Si", "Si", "C", "C", "C", "C", "C", "C", "C", "C", "Si", "Si", "Si", "Si", "Si", "Si", "Si", "Si", "C", "C", "C", "C", "C", "C", "C", "C", "Si", "Si", "Si", "Si", "Si", "Si", "Si", "Si", "C", "C", "C", "C", "C", "C", "C", "C", "Si", "Si", "Si", "Si", "Si", "Si", "Si", "Si", "C", "C", "C", "C", "C", "C", "C", "C", "Si", "Si", "Si", "Si", "Si", "Si", "Si", "Si", "C", "C", "C", "C", "C", "C", "C", "C", "Si", "Si", "Si", "Si", "Si", "Si", "Si", "Si", "C", "C", "C", "C", "C", "C", "C", "C", "Si", "Si", "Si", "Si", "Si", "Si", "Si", "Si", "C", "C", "C", "C", "C", "C", "C", "C", "Si", "Si", "Si", "Si", "Si", "Si", "Si", "Co", "Co", "Co", "Co", "Co", "Si", "Si", "V", "Si", "V", "V", "V", "V", "V", "Si", "Si", "Si", "Co", "Co", "Co", "Co", "Co", "Co", "Si", "Si", "Si", "V", "V", "V", "V", "V", "V", "Si", "Si", "Si", "Co", "Co", "Co", "Co", "Co", "Co", "Si", "Si", "Si", "V", "V", "V", "V", "V", "V", "Si", "Si", "Si", "Co", "Co", "Co", "Co", "Co", "Co", "Si", "Si", "Si", "V", "V", "V", "V", "V", "V", "Si", "Si", "Si", "Co", "Co", "Co"], "cartesian_positions_angstrom": [[3.405, 6.113, -14.757], [3.441, 9.734, -14.68], [3.469, 2.542, -14.698], [5.627, 6.156, -14.446], [5.745, 2.57, -14.17], [5.717, 9.685, -14.145], [1.452, 0.778, -14.066], [1.338, 7.83, -13.925], [1.34, 4.475, -14.022], [4.339, 7.911, -13.091], [4.414, 4.352, -13.044], [2.555, 9.624, -12.615], [4.473, 0.853, -12.702], [2.518, 2.703, -12.686], [2.67, 6.11, -12.612], [0.391, 6.021, -12.495], [0.109, 3.309, -11.973], [0.316, 9.088, -12.013], [1.547, 0.88, -11.773], [4.557, 7.94, -10.564], [4.584, 2.678, -10.514], [6.13, 5.335, -10.419], [1.51, 7.97, -10.414], [3.105, 5.354, -10.37], [-0.019, -0.004, -10.364], [3.049, 10.593, -10.338], [1.567, 2.65, -10.286], [1.538, 6.208, -9.745], [4.582, 0.892, -9.852], [6.097, 8.855, -9.806], [-0.009, 3.537, -9.792], [3.054, 8.834, -9.748], [3.091, 3.564, -9.767], [4.618, 6.211, -9.731], [1.53, 0.87, -9.684], [1.539, 6.222, -7.864], [-0.011, 8.872, -7.911], [3.066, 8.859, -7.875], [-0.006, 3.546, -7.892], [4.602, 0.889, -7.896], [4.615, 6.222, -7.874], [3.085, 3.558, -7.869], [1.532, 0.872, -7.837], [1.533, 4.434, -7.259], [4.607, 9.77, -7.273], [-0.002, 7.109, -7.248], [3.077, 7.097, -7.229], [6.138, 1.773, -7.262], [4.62, 4.438, -7.251], [1.525, 9.754, -7.246], [3.075, 1.776, -7.254], [3.077, 7.104, -5.348], [4.613, 9.769, -5.363], [3.08, 1.778, -5.353], [4.619, 4.44, -5.356], [-0.001, 7.108, -5.356], [1.532, 9.761, -5.355], [-0.007, 1.778, -5.357], [1.536, 4.44, -5.357], [4.615, 6.213, -4.72], [-0.005, 8.879, -4.72], [4.612, 0.886, -4.724], [0.001, 3.55, -4.722], [1.536, 6.214, -4.721], [3.075, 8.881, -4.722], [1.536, 0.888, -4.729], [3.076, 3.553, -4.725], [4.614, 6.215, -2.832], [0.0, 8.879, -2.832], [4.614, 0.888, -2.832], [0.0, 3.552, -2.832], [1.538, 6.215, -2.832], [3.076, 8.879, -2.832], [1.538, 0.888, -2.832], [3.076, 3.552, -2.832], [6.152, 5.327, -2.209], [1.538, 7.991, -2.209], [0.0, 0.0, -2.209], [1.538, 2.664, -2.209], [3.076, 5.327, -2.209], [4.614, 7.991, -2.209], [3.076, 10.655, -2.209], [4.614, 2.664, -2.209], [6.152, 5.327, -0.315], [1.538, 7.991, -0.315], [0.0, 0.0, -0.315], [1.538, 2.664, -0.315], [3.076, 5.327, -0.315], [4.614, 7.991, -0.315], [3.076, 10.655, -0.315], [4.614, 2.664, -0.315], [4.614, 6.215, 0.315], [0.0, 8.879, 0.315], [4.614, 0.888, 0.315], [0.0, 3.552, 0.315], [1.538, 6.215, 0.315], [3.076, 8.879, 0.315], [1.538, 0.888, 0.315], [3.076, 3.552, 0.315], [4.614, 6.215, 2.203], [0.0, 8.879, 2.203], [4.614, 0.888, 2.203], [0.0, 3.552, 2.203], [1.538, 6.215, 2.203], [3.076, 8.879, 2.203], [1.538, 0.888, 2.203], [3.076, 3.552, 2.203], [3.076, 7.103, 2.826], [4.614, 9.767, 2.826], [3.076, 1.776, 2.826], [4.614, 4.44, 2.826], [0.0, 7.103, 2.826], [1.538, 9.767, 2.826], [0.0, 1.776, 2.826], [1.538, 4.44, 2.826], [3.082, 7.11, 4.737], [4.628, 9.758, 4.737], [3.066, 1.76, 4.712], [4.603, 4.443, 4.713], [-0.004, 7.118, 4.744], [1.542, 9.76, 4.756], [0.0, 1.757, 4.708], [1.531, 4.452, 4.69], [4.614, 6.214, 5.391], [0.008, 8.878, 5.432], [4.61, 0.873, 5.317], [0.005, 3.553, 5.29], [1.535, 6.226, 5.345], [3.096, 8.872, 5.404], [1.533, 0.878, 5.369], [3.047, 3.55, 5.296], [0.001, 3.526, 7.137], [3.021, 3.53, 7.153], [1.538, 6.228, 7.223], [4.623, 0.859, 7.202], [4.618, 6.196, 7.301], [1.497, 0.855, 7.289], [3.117, 8.893, 7.325], [0.019, 8.929, 7.401], [4.577, 2.669, 7.624], [3.033, 5.284, 7.805], [0.032, 5.293, 7.838], [1.506, 2.642, 7.839], [3.082, 0.028, 7.892], [1.586, 7.98, 7.949], [6.105, 0.057, 7.972], [4.662, 7.959, 8.01], [4.64, 2.642, 9.416], [0.123, 4.805, 9.633], [2.862, 5.136, 9.64], [1.33, 2.404, 9.751], [1.888, 7.915, 9.81], [3.347, 0.202, 9.78], [4.598, 7.914, 9.939], [5.738, 0.834, 10.109], [4.515, 4.318, 10.792], [3.191, 2.124, 11.017], [3.238, 6.608, 11.146], [3.174, 9.158, 11.147], [5.507, 9.632, 11.441], [5.459, 6.127, 11.615], [1.445, 4.328, 11.622], [5.496, 2.478, 11.71], [1.34, 0.634, 11.787], [0.978, 7.838, 12.004], [4.289, 0.601, 12.898], [4.304, 7.925, 13.032], [4.271, 4.365, 13.105], [2.46, 6.111, 13.235], [2.522, 2.476, 13.188], [2.447, 9.557, 13.269], [0.278, 2.484, 13.654], [0.201, 6.027, 13.677], [0.188, 9.59, 13.634], [1.955, 0.711, 14.452], [1.97, 4.265, 14.423], [1.938, 7.822, 14.54], [5.831, 0.722, 14.888], [5.873, 4.244, 14.949], [5.858, 7.814, 14.952], [4.041, 2.475, 15.214], [4.041, 6.064, 15.262], [4.039, 9.578, 15.242], [0.98, 2.464, 16.249], [0.978, 6.035, 16.255], [0.963, 9.621, 16.24], [2.766, 0.713, 16.58], [2.759, 4.26, 16.556], [2.75, 7.824, 16.633], [5.031, 0.715, 16.997], [5.022, 4.26, 17.012], [5.02, 7.821, 17.031], [3.316, 2.492, 17.81], [3.317, 6.028, 17.826], [3.318, 9.606, 17.834], [5.582, 2.488, 18.24], [5.581, 6.033, 18.244], [5.584, 9.601, 18.245], [1.223, 0.72, 18.586], [1.225, 4.261, 18.573], [1.204, 7.811, 18.612], [4.289, 0.723, 19.572], [4.304, 4.26, 19.59], [4.286, 7.811, 19.574], [2.504, 2.494, 19.916], [2.502, 6.029, 19.922], [2.507, 9.598, 19.936], [0.239, 2.503, 20.346], [0.236, 6.022, 20.353], [0.244, 9.591, 20.346], [1.954, 0.724, 21.164], [1.941, 4.261, 21.15], [1.945, 7.808, 21.149], [5.84, 0.723, 21.558], [5.831, 4.258, 21.62], [5.83, 7.806, 21.566], [4.043, 2.481, 21.908], [4.048, 6.038, 21.906], [4.043, 9.603, 21.933], [0.936, 2.488, 22.969], [0.941, 6.026, 22.958], [0.989, 9.583, 22.885], [2.751, 0.746, 23.276], [2.798, 4.267, 23.198], [2.756, 7.775, 23.235], [5.018, 0.797, 23.655], [5.056, 4.261, 23.79], [5.006, 7.754, 23.685]]}}], "notes_on_the_results": {"notes": ["the search could add or remove atoms at the chemical potentials given, as if from a reservoir, and the interface energy includes what that gained; had the two crystals been their only source, with pure elements left over, the same cells would give 3.04 J/m², or less if those elements reacted in turn"]}, "run_times": ["structure search with the learned potential PET-MAD (228 atoms): 1,161 s on 16 vCPUs (AMD EPYC).", "r²SCAN relaxation in our DFT code (228 atoms): 547 s on 16 vCPUs (Intel Xeon).", "r²SCAN single point in our DFT code (228 atoms): 2,001 s on 16 vCPUs (AMD EPYC)."]}